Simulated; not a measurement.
{"material": "amorphous SiO₂/largely crystalline HfO₂ with an oxide layer of 75% Lu and 25% Al", "family": "dipole layers between amorphous silica and largely crystalline hafnia", "design": {"dopant": "Al", "codopant": "Lu", "share": 75}, "added_cations_1e14_per_cm2": {"Al": 1.81, "Lu": 5.44}, "method": "Learned potentials made this structure. NEP89 quenched the two films, and PET-MAD relaxed them, and then, with every mass set to 25 u, melted the middle of the stack at 5000 K, held it at 3200 K for 4.5 ps, cooled it to 1400 K in 9 ps and then to 100 K, and relaxed it. r²SCAN at 500 eV (PAW, Γ point, dipole correction) then relaxed it for up to 12 steps, towards 0.12 eV/Å. Atoms tagged 0 stayed where the potentials put them, and those tagged 2 moved as one body. The undoped stacks' and crystalline oxides' values were calculated beforehand in the DFT code, with the same PAW files. A threshold shift is the vacuum step of a blank, which is the same stack with a layer of HfO₂, less this stack's.", "check_against_measurements": "This method missed its check: for six elements, differences between mean shifts were 0.32 V off, where 0.25 was allowed and predicting no change gives 0.44. That supports a large change's direction, and not its size. The other quantities are unchecked. Measured with Al alone, in other stacks: +40 mV for each 10¹⁴/cm² (Suarez-Segovia et al., IEEE Electron Device Letters), and +0.12 V for 0.56 nm of its oxide (Zheng et al., IEEE Transactions on Electron Devices, 2022). No measured shift was compared for Lu.", "limits": "There is no silicon channel, gate metal or fixed charge, and the layer was put at the interface by hand. The potentials have no explicit long-range electrostatics. PET-MAD's energies favour large dipoles more than r²SCAN's do, so it probably exaggerates differences between layers. The slab's free faces can set its gap. The melt's height is fixed by an assumed volume for each oxide, which the added thickness mostly repeats.", "note": "This is one small glass. Its step scatters from glass to glass by 0.6 to 1.2 V, depending on the layer, so only the mean of many is a prediction. A state's shares are as the DFT code divides it among the atoms, and another division would give other shares.", "zero_of_the_shifts": "The blank only adds HfO₂ to HfO₂, which should shift nothing, yet its vacuum step lies 0.26 ± 0.05 V from that of the stack with no layer, for an unknown cause. So the zero of these shifts is unsure by about that much, and those from the blank were mostly more negative than the measured ones. This layer's mean shift is negative from the blank and positive from the stack with no layer, so the calculation doesn't show which way it moves a threshold.", "threshold_shift_of_all_cells_V": {"mean": -0.116, "standard_error": 0.075, "cells": 128, "mean_from_the_stack_with_no_layer": 0.149}, "r2SCAN": {"vacuum_step_hafnia_less_silica_eV": -0.127, "slab_gap_eV": 3.714, "highest_filled_state_shares": {"Si": 0.0, "O": 0.95, "Hf": 0.05, "Al": 0.0, "Lu": 0.0}, "lowest_empty_state_shares": {"Si": 0.1, "O": 0.62, "Hf": 0.07, "Al": 0.0, "Lu": 0.2}, "threshold_shift_V": -1.714, "largest_force_left_eV_per_angstrom": 0.118, "dopants": {"Al": {"effective_coordination_number": 3.92, "oxygen_bond_angstrom": 1.76, "share_of_its_oxygens_on_Si": 0.12, "share_of_its_oxygens_on_Hf": 0.88}, "Lu": {"effective_coordination_number": 4.66, "oxygen_bond_angstrom": 2.169, "share_of_its_oxygens_on_Si": 0.74, "share_of_its_oxygens_on_Hf": 0.43}}, "Si_O_Si_bridges": 38, "oxygens_on_one_Si": 20, "O_O_bonds": 0}, "structure_from_the_learned_potentials": {"cell_angstrom": [10.5, 10.5, 29.0], "elements": "Si O O O O Si Si O O O Si O Si O O Si Si O Si Si O O O O O O O Si O O Si O O O O O O O Si O Si Si O O Si O Si O O O O Si O O O O Si O O O Si O O Si O O Si O O Si Si Si O O O O Hf O O Hf Hf O O O O O Hf O O O O O Hf O O O Hf O O O O O O Hf O O Hf Hf Hf O O O O O Hf O O Hf Hf Hf O O Hf O O Hf O O O O Hf Hf O O Hf O Hf O Hf Hf O Hf Hf O O O Al O O O O Al O O O Lu Lu O O Lu Lu Lu Lu O", "tags": "11111010010010001101010101001101001111001001101010010010000111100101101111211121121112111212112221221111212212122111111222222121212211222212222211111111111111111111", "positions_angstrom": [[8.872, 2.52, 15.631], [8.425, 8.201, 10.152], [2.796, 8.725, 11.289], [0.95, 8.367, 14.122], [9.019, 3.599, 14.403], [1.683, 9.349, 5.917], [9.16, 6.901, 9.579], [3.358, 4.165, 8.513], [4.925, 0.256, 5.674], [9.342, 6.422, 14.023], [9.61, 0.079, 6.101], [5.833, 0.377, 8.141], [4.577, 1.926, 10.91], [0.012, 7.313, 8.793], [5.95, 8.423, 5.345], [5.747, 9.278, 8.411], [7.584, 2.25, 9.994], [4.322, 2.843, 12.253], [7.364, 8.308, 6.189], [7.666, 0.201, 12.371], [2.105, 6.207, 7.76], [0.399, 4.097, 12.16], [8.967, 1.576, 5.923], [0.788, 9.888, 16.335], [4.511, 8.769, 7.466], [5.779, 8.771, 9.935], [7.072, 8.589, 7.772], [4.584, 9.181, 5.872], [8.263, 3.446, 10.782], [4.203, 0.339, 11.09], [1.116, 0.447, 8.222], [6.61, 0.851, 13.488], [8.209, 4.13, 6.613], [3.106, 8.949, 5.194], [2.548, 8.125, 18.202], [4.134, 6.714, 12.599], [7.078, 9.161, 12.197], [9.19, 0.22, 12.848], [8.014, 2.541, 6.845], [8.266, 6.064, 8.514], [10.115, 7.661, 14.714], [0.682, 6.831, 7.389], [0.907, 7.991, 6.31], [1.827, 0.608, 12.193], [6.973, 8.179, 10.914], [1.533, 2.036, 8.207], [9.674, 10.056, 16.381], [8.243, 2.182, 8.417], [1.379, 4.912, 9.864], [2.145, 10.183, 7.229], [6.48, 2.259, 6.438], [2.606, 10.312, 11.011], [10.131, 0.107, 7.659], [10.202, 5.732, 6.733], [4.962, 4.765, 15.09], [7.892, 6.78, 6.02], [8.597, 5.654, 6.964], [3.987, 2.076, 7.247], [8.492, 9.428, 5.782], [9.66, 5.983, 10.875], [3.014, 7.17, 11.572], [3.574, 6.331, 10.156], [5.887, 2.493, 10.104], [5.31, 1.259, 6.878], [0.48, 10.253, 5.223], [3.268, 2.253, 10.004], [3.064, 2.584, 8.445], [1.621, 10.419, 9.694], [6.756, 6.623, 11.256], [2.675, 5.5, 9.08], [3.33, 4.865, 15.292], [0.663, 5.369, 11.22], [9.164, 8.913, 15.274], [5.134, 8.608, 19.032], [1.931, 9.22, 21.992], [0.277, 0.008, 20.08], [6.912, 9.403, 18.299], [7.466, 7.533, 18.838], [8.93, 9.22, 21.991], [2.128, 8.194, 16.157], [1.69, 6.701, 19.647], [3.682, 8.894, 23.805], [3.068, 0.371, 17.829], [10.446, 2.525, 19.869], [0.227, 5.216, 20.182], [1.927, 1.248, 21.791], [9.304, 5.305, 15.944], [9.793, 3.404, 16.655], [3.787, 5.692, 20.043], [5.43, 3.969, 21.991], [7.454, 5.744, 16.003], [8.931, 3.972, 21.994], [5.673, 6.664, 19.712], [2.977, 3.754, 16.481], [3.68, 1.202, 23.745], [0.179, 6.454, 23.756], [3.682, 10.333, 22.274], [1.491, 1.707, 14.594], [7.181, 6.452, 23.75], [1.932, 3.972, 21.989], [6.108, 0.404, 17.195], [7.37, 10.303, 20.025], [5.169, 5.868, 17.912], [5.666, 6.466, 16.133], [0.183, 3.642, 23.804], [7.172, 5.417, 20.184], [5.43, 7.748, 23.381], [0.18, 10.335, 22.275], [3.738, 4.25, 18.45], [7.179, 3.643, 23.806], [7.257, 2.533, 15.933], [0.18, 8.896, 23.804], [8.928, 1.249, 21.794], [4.372, 1.626, 15.244], [2.593, 1.59, 16.277], [0.222, 6.895, 16.054], [1.833, 5.324, 18.203], [9.042, 1.03, 19.696], [9.002, 6.44, 19.636], [8.93, 7.749, 23.382], [8.932, 6.5, 21.797], [3.682, 6.452, 23.753], [5.43, 2.497, 23.38], [5.428, 1.248, 21.794], [0.18, 1.202, 23.747], [0.392, 3.829, 18.488], [7.179, 8.894, 23.805], [3.327, 10.367, 20.206], [5.428, 6.496, 21.797], [6.621, 4.353, 12.959], [8.931, 2.497, 23.38], [1.93, 7.75, 23.385], [1.203, 2.06, 17.692], [9.443, 5.362, 17.995], [0.181, 5.087, 22.282], [5.432, 9.219, 21.989], [3.681, 5.086, 22.28], [7.181, 1.201, 23.752], [1.87, 1.229, 19.59], [7.181, 5.084, 22.279], [1.929, 6.5, 21.8], [1.931, 2.497, 23.377], [7.182, 10.335, 22.278], [3.68, 3.643, 23.805], [7.648, 0.849, 10.844], [3.286, 6.456, 15.787], [6.551, 2.112, 17.578], [2.538, 4.466, 13.99], [3.423, 9.421, 15.447], [8.891, 10.04, 17.778], [1.548, 6.546, 11.869], [3.616, 9.472, 18.759], [2.621, 3.098, 19.54], [9.4, 0.978, 15.557], [7.997, 2.173, 18.52], [5.301, 5.247, 11.689], [5.832, 2.846, 14.203], [0.024, 7.699, 19.516], [6.092, 8.395, 16.254], [5.393, 10.219, 15.257], [0.492, 10.482, 13.768], [8.626, 4.623, 12.48], [2.045, 2.818, 12.867], [5.2, 3.037, 18.086]]}, "structure_after_r2SCAN": {"cell_angstrom": [10.5, 10.5, 29.0], "elements": "Si O O O O Si Si O O O Si O Si O O Si Si O Si Si O O O O O O O Si O O Si O O O O O O O Si O Si Si O O Si O Si O O O O Si O O O O Si O O O Si O O Si O O Si O O Si Si Si O O O O Hf O O Hf Hf O O O O O Hf O O O O O Hf O O O Hf O O O O O O Hf O O Hf Hf Hf O O O O O Hf O O Hf Hf Hf O O Hf O O Hf O O O O Hf Hf O O Hf O Hf O Hf Hf O Hf Hf O O O Al O O O O Al O O O Lu Lu O O Lu Lu Lu Lu O", "tags": "11111010010010001101010101001101001111001001101010010010000111100101101111211121121112111212112221221111212212122111111222222121212211222212222211111111111111111111", "positions_angstrom": [[8.843, 2.365, 15.478], [8.381, 8.137, 10.184], [2.71, 8.698, 11.225], [0.869, 8.245, 13.993], [9.012, 3.424, 14.245], [1.683, 9.349, 5.917], [9.162, 6.884, 9.58], [3.358, 4.165, 8.513], [4.925, 0.256, 5.674], [9.28, 6.288, 13.869], [9.61, 0.079, 6.101], [5.833, 0.377, 8.141], [4.575, 1.88, 10.897], [0.012, 7.313, 8.793], [5.95, 8.423, 5.345], [5.747, 9.278, 8.411], [7.587, 2.152, 9.975], [4.289, 2.799, 12.23], [7.364, 8.308, 6.189], [7.668, 0.104, 12.287], [2.105, 6.207, 7.76], [0.384, 4.017, 12.084], [8.967, 1.576, 5.923], [0.67, 9.713, 16.219], [4.511, 8.769, 7.466], [5.754, 8.743, 9.923], [7.072, 8.589, 7.772], [4.584, 9.181, 5.872], [8.313, 3.303, 10.767], [4.169, 0.295, 11.056], [1.116, 0.447, 8.222], [6.616, 0.81, 13.351], [8.209, 4.13, 6.613], [3.106, 8.949, 5.194], [2.428, 7.916, 18.06], [4.049, 6.833, 12.669], [7.036, 9.075, 12.198], [9.194, 0.107, 12.757], [8.014, 2.541, 6.845], [8.266, 6.064, 8.514], [10.046, 7.519, 14.576], [0.682, 6.831, 7.389], [0.907, 7.991, 6.31], [1.807, 0.551, 12.185], [6.91, 8.099, 10.912], [1.533, 2.036, 8.207], [9.56, 9.869, 16.261], [8.243, 2.182, 8.417], [1.368, 4.891, 9.826], [2.145, 10.183, 7.229], [6.48, 2.259, 6.438], [2.575, 10.283, 10.989], [10.131, 0.107, 7.659], [10.202, 5.732, 6.733], [4.895, 4.759, 14.772], [7.892, 6.78, 6.02], [8.597, 5.654, 6.964], [3.987, 2.076, 7.247], [8.492, 9.428, 5.782], [9.648, 5.926, 10.836], [2.948, 7.169, 11.583], [3.542, 6.306, 10.202], [5.901, 2.391, 10.103], [5.31, 1.259, 6.878], [0.48, 10.253, 5.223], [3.274, 2.237, 9.994], [3.064, 2.584, 8.445], [1.592, 10.416, 9.685], [6.63, 6.558, 11.26], [2.675, 5.5, 9.08], [3.285, 4.806, 15.137], [0.644, 5.312, 11.187], [9.061, 8.737, 15.147], [4.997, 8.449, 18.863], [1.794, 9.026, 21.847], [0.171, -0.171, 19.937], [6.768, 9.254, 18.164], [7.341, 7.396, 18.714], [8.793, 9.026, 21.845], [2.048, 8.065, 16.024], [1.576, 6.469, 19.507], [3.545, 8.7, 23.66], [2.969, 0.187, 17.647], [10.428, 2.314, 19.749], [0.042, 5.035, 20.035], [1.79, 1.053, 21.645], [9.216, 5.164, 15.801], [9.752, 3.251, 16.496], [3.658, 5.531, 19.889], [5.293, 3.774, 21.846], [7.367, 5.608, 15.808], [8.794, 3.778, 21.849], [5.544, 6.51, 19.576], [3.045, 3.675, 16.302], [3.543, 1.007, 23.6], [0.042, 6.259, 23.61], [3.545, 10.138, 22.129], [1.451, 1.644, 14.575], [7.044, 6.258, 23.605], [1.795, 3.777, 21.844], [6.092, 0.278, 17.006], [7.244, 10.159, 19.871], [5.092, 5.664, 17.788], [5.588, 6.33, 16.032], [0.046, 3.448, 23.659], [7.039, 5.261, 20.035], [5.293, 7.553, 23.236], [0.043, 10.14, 22.13], [3.669, 4.002, 18.374], [7.042, 3.448, 23.661], [7.241, 2.423, 15.796], [0.043, 8.701, 23.659], [8.791, 1.054, 21.649], [4.34, 1.477, 15.069], [2.637, 1.56, 16.187], [0.15, 6.737, 15.909], [1.713, 4.975, 18.15], [8.96, 0.818, 19.578], [8.862, 6.31, 19.506], [8.793, 7.554, 23.236], [8.795, 6.305, 21.651], [3.545, 6.257, 23.608], [5.293, 2.302, 23.235], [5.291, 1.053, 21.649], [0.043, 1.007, 23.602], [0.118, 3.677, 18.371], [7.042, 8.699, 23.66], [3.188, 10.149, 20.062], [5.291, 6.301, 21.652], [6.631, 4.225, 12.875], [8.794, 2.302, 23.235], [1.793, 7.555, 23.239], [1.359, 2.176, 17.652], [9.257, 5.246, 17.825], [0.044, 4.892, 22.136], [5.294, 9.024, 21.843], [3.544, 4.891, 22.134], [7.044, 1.006, 23.606], [1.839, 1.132, 19.501], [7.044, 4.89, 22.134], [1.792, 6.305, 21.654], [1.794, 2.302, 23.231], [7.045, 10.14, 22.132], [3.543, 3.448, 23.659], [7.658, 0.708, 10.744], [3.216, 6.349, 15.708], [6.555, 1.968, 17.431], [2.445, 4.448, 13.851], [3.353, 9.252, 15.274], [8.776, 9.854, 17.65], [1.503, 6.496, 11.85], [3.463, 9.289, 18.608], [3.013, 2.733, 19.668], [9.334, 0.811, 15.444], [8.024, 2.052, 18.358], [5.167, 5.234, 11.9], [5.822, 2.735, 14.12], [-0.07, 7.499, 19.351], [6.009, 8.25, 16.138], [5.325, 10.05, 15.089], [0.461, 10.383, 13.758], [8.603, 4.542, 12.404], [1.992, 2.73, 12.818], [5.164, 2.876, 17.806]]}, "run_times": ["melt and quench of 2 cells with the learned potential PET-MAD, 64 runs (164 atoms): 2,341 to 5,345 s each on 4 vCPUs (AMD EPYC, Intel Xeon).", "r²SCAN relaxation, 128 runs (164 atoms): 129 to 1,800 s each on 16 vCPUs (AMD EPYC, Intel Xeon).", "HSE06 single point, 4 runs (164 atoms): 453 to 1,175 s each on 16 vCPUs (AMD EPYC, Intel Xeon)."]}